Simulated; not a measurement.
{"formula": "TiSn(BO3)2", "space_group": "R-3", "property": "large polarons", "method": {"name": "r²SCAN, by Fröhlich's model and Feynman's solution of it, from the band masses, the Born charges and the vibrations at Γ", "program": "dft", "known_error": "In our tests on six simple semiconductors and halides, the electrons' coupling lay within 20% of the value that follows from measurements in five (listed by Devreese, arXiv:cond-mat/0004497) and was half of it in CuCl (whose measured phonon we took from memory), and holes, edges of d or f bands and compounds of Pb, Bi or Po weren't tested."}, "notes": ["Spin–orbit coupling is left out. Where an edge is made of the levels of Sn, other than s levels, it can change that carrier's mass severalfold, and the other values change with the mass.", "Masses are in electron masses, at the polar phonons' energy from each band edge, and α is the Fröhlich coupling. The model leaves out short-range forces, which can trap a carrier whatever its α.", "Here k is in the reciprocal vectors of the cell that is given.", "The remaining notes are on the crystal's structure and ground state.", "The gap in r²SCAN is typically 20 to 30% too narrow, by our tests."], "caution": "Some of these results are doubtful; see the notes after them.", "structure": {"cell": {"a": 4.898, "c": 16.073}, "sites": [["Ti", "3a", 0, 0, 0], ["Sn", "3b", 0, 0, 0.5], ["B", "6c", 0, 0, 0.264], ["O", "18f", 0.0266, 0.4233, 0.4048]], "relaxed_in": "r²SCAN", "starting_structure": "a calculated one, made by putting other elements into a structure from the Materials Project or the Crystallography Open Database and relaxing it with the learned potential PET-OMat"}, "values": {"electron_frohlich_coupling": null, "electron_polaron_binding_meV": null, "electron_polaron_mass_m_e": null, "hole_frohlich_coupling": null, "hole_polaron_binding_meV": null, "hole_polaron_mass_m_e": null, "mean_longitudinal_polar_phonon_meV": null}, "ground_state": {"method": "r²SCAN", "program": "dft", "energy_above_hull_meV_per_atom": 66, "magnetic_order": "none"}, "notes_on_the_results": {"notes": ["A vibration at Γ is imaginary, at 82i cm⁻¹, so the crystal would distort. That vibration's kinetic energy is 49% O and 44% Sn.", "ε∞ is 5.33. What follows is for the undistorted crystal, and leaves out any vibration that stays imaginary with the long wave's own field. By the others, 1/ε∞ − 1/ε₀, as a mean over directions, is 0.208, which is over 1/ε∞, as it can be only in an unstable crystal. The longitudinal polar modes that screen most lie between 5 and 163 meV. One mean stands for them only roughly. Of all this, only ε∞ counts as a value.", "Electrons, at the zone-boundary point k = (0, 0, 1.5): the conductivity mass is 2.6, and α uses ⟨√m⟩² = 3.2. Summed over the polar modes, α is 9.35, and with a mean phonon of 33 meV the length √(ħ/2mω) is 6.0 Å. The polaron is bound by 405 meV, and its mass is 680. With the band's anisotropy, the coupling is taken to add to the polaron's mass as α = 11.87 would in a round band. By direction and band, the masses run from about 1.7 to 20 or more, so one mass stands for them only roughly. The polaron's binding and mass are unsure, since so strongly coupled a carrier may well trap itself and hop, which a large polaron's model doesn't describe. None of these numbers for the electrons counts as a value, since the crystal would distort, and since in r²SCAN another valley at the zone-boundary point k = (0.5, 0, 0.5), or a flat stretch of the band, lies within 0.05 eV of their edge, and the model leaves that out.", "Holes, at a point near k = (0.28, 0.12, 0.7): the conductivity mass is 1.1, and α uses ⟨√m⟩² = 1.2. Summed over the polar modes, α is 5.52, and with a mean phonon of 34 meV the length √(ħ/2mω) is 9.8 Å. The polaron is bound by 208 meV, and its mass is 7.1. The polaron's binding and mass are unsure, since so strongly coupled a carrier may well trap itself and hop, which a large polaron's model doesn't describe. None of these numbers for the holes counts as a value, since the crystal would distort."]}, "run_times": {"this_property": ["r²SCAN DFPT Γ-point phonons, permittivity and Born charges with their ground state (10 atoms, 196 k-points, further k-points of its own for the field's response): 23 s on 16 vCPUs (Intel Xeon).", "r²SCAN single point with band energies, 5 runs (10 atoms, 98 k-points): from 7 s (bands at 16 k-points) to 15 s (bands at 77 k-points) on 4 vCPUs (Intel Xeon), summing to 52 s.", "r²SCAN single point with band energies (10 atoms, 98 k-points, bands at 393 k-points): 6 s on 16 vCPUs (AMD EPYC).", "Together these used 11 vCPU-minutes."]}}